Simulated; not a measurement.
{"step": "CH3OH* → CH2OH* + H*", "face": "Ir(100)", "about": "Part of a network of reactions for the thermal atomic layer deposition of Ir on itself. The slab was cut from the crystal at rev-vdW-DF2's lattice (a = 3.859 Å), and is 7.7 Å thick, with its lowest 60% of atoms held. In rev-vdW-DF2 its surface energy is 22% above that of the lowest face that was tried, (111). In rev-vdW-DF2's tests of this slab with Cl, CO and an adatom, a finer k-mesh than the energies' moved an energy of adsorption by up to 0.009 eV (0.5%), a wider cell (where the site was the same) by 0.02 eV (0.9%), and more held layers by 0.06 eV (3.3%), where the percentages are of those energies' mean size. This face is as it was cut. A real clean Ir(100) takes on a denser, nearly hexagonal top layer, which many adsorbates undo, and which wasn't calculated.", "method": "Plane-wave PAW DFT in our DFT code. rev-vdW-DF2 made the structures and vibrations, from starts that learned potentials proposed, and r²SCAN+rVV10, optB88-vdW and RPBE are single points on those structures. optB88-vdW is close kin to rev-vdW-DF2, so their agreement shows little, and RPBE has no dispersion, so it binds large fragments too weakly. A star marks what is adsorbed. Each fragment is alone in its cell on a clean face, where a film that grows is crowded and rough. Energies are electronic, with no zero-point energy unless they say so. The slab is Ir80, with its lowest 48 atoms held, in a cell of 1.19 nm² by 25 Å, with a dipole correction. Its k-mesh is 2×2 shifted for structures and 3×3 shifted for energies, which are extrapolated from a Gaussian smearing of 0.2 eV. Each energy had a search for lower electronic states. rev-vdW-DF2's also tested for a magnet, and the other methods have spin only where it found one. Wavenumbers are with the slab held still, so by the reduced mass the stretch of a bond to one of its atoms is too low, by up to about half where that atom is much the lighter. Reactants and products are each at their lowest found, and apart, from runs that aren't among those timed here. Free molecules and solids were relaxed in rev-vdW-DF2 too, in cells and meshes of their own, and each method has one cutoff for them and the slab. Atoms count as bonded within 1.22 times the sum of their covalent radii plus 0.1 Å, and hollows of different stacking aren't told apart.", "search": "The learned potential PET-MAD began 18 scans and 40 guesses with the bonds half made, and refined the lowest, which it also tried at 24 other places. Another learned potential climbed from 32 copies of the lowest tops. DFT tried 1 of the lowest paths, and a lower one may exist. Moves between sites and conformers are taken to be faster than the step. One calculator jumped between all these structures, which is the likely cause of any warning on its trajectory's energy.", "known_errors": ["Against 15 barriers of small molecules on Ru, Rh, Ir and NiAl, derived from measurements (three are those of functionals that match molecular beams, one of them RPBE), the mean absolute error was 0.41 eV (46% of the mean size) in rev-vdW-DF2, 0.50 (55%) in r²SCAN+rVV10, 0.35 (39%) in optB88-vdW and 0.16 (18%) in RPBE. On average rev-vdW-DF2 put the 7 from the gas 0.56 eV (77%) too low, the 5 splittings on the surface 0.29 eV (31%) too low and the 3 recombinations 0.28 eV (22%) too high. In rev-vdW-DF2, 29 differences between them of over 0.2 eV (0.87 on average) were 58% off, and 86% had the right sign. So rev-vdW-DF2 missed our pass mark (0.2 eV and 25%, with differences under 50% off and 85% right in sign). RPBE met it. Trends between faces are barely tested. No measured case had a halogen, a precursor or a large ligand, or was on Mo or a silicide.", "A random 162 steps were searched again on PET-MAD alone, about three times as hard and from another seed. In rev-vdW-DF2 its top was over 0.1 eV lower (about 14% of a typical barrier) in 24, and that much higher in 11. Only 10 of the lower ones were converged saddles that lead to the products, and those were at most 0.5 eV lower.", "As a test of the program alone, VASP made r²SCAN+rVV10 single points on the same structures for 1099 steps of smaller fragments without spin. Its barriers differed from our DFT code's by a mean 0.004 eV (0.6% of their mean size), and by at most 0.03."], "outcome": "The top is a saddle that was converged on DFT's forces, with a negative curvature along its mode. DFT relaxations from its two sides gave the structures before and after it. Those could stop at 0.05 eV/Å, so either may be a shelf and no true minimum.", "top_above_the_reactants_eV": {"rev-vdW-DF2": 0.53, "r²SCAN+rVV10": 0.48, "optB88-vdW": 0.63, "RPBE": 0.72, "range": "0.24 eV, 41% of their mean size (0.15 eV without RPBE)"}, "top_above_the_free_molecule_eV": {"rev-vdW-DF2": -0.23, "r²SCAN+rVV10": -0.45, "optB88-vdW": -0.15, "RPBE": 0.59, "range": "1.04 eV, 293% of their mean size (0.30 eV without RPBE)", "signs": "differ, but only by RPBE's"}, "reaction_energy_eV": {"rev-vdW-DF2": -0.49, "r²SCAN+rVV10": -0.62, "optB88-vdW": -0.41, "RPBE": -0.27, "range": "0.35 eV, 78% of their mean size (0.21 eV without RPBE)", "signs": "agree"}, "rates": {"about": "By transition-state theory, at kT/h over the highest in free energy of the top and the two sides, with no tunnelling, diffusion or count of equivalent paths. Where two fragments meet, a constant is per site, and is to be multiplied by both coverages. The adsorbate's atoms vibrate harmonically on a rigid slab, with imaginary modes and those under 50 cm⁻¹ raised to that, which understates the entropy of what is loosely bound.", "°C": [200, 300, 400], "forward": {"rev-vdW-DF2_zero_point_change_to_the_top_eV": -0.15, "rev-vdW-DF2_prefactor_over_the_top_at_300_°C_per_s": "5.5e+11", "log10_rate_constant_per_s": {"rev-vdW-DF2": [7.7, 8.4, 8.9], "r²SCAN+rVV10": [8.2, 8.8, 9.3], "optB88-vdW": [6.6, 7.5, 8.1], "RPBE": [5.6, 6.7, 7.5], "range": [2.6, 2.1, 1.8], "range_without_RPBE": [1.6, 1.3, 1.2]}}, "backward": {"rev-vdW-DF2_zero_point_change_to_the_top_eV": -0.01, "rev-vdW-DF2_prefactor_over_the_top_at_300_°C_per_s": "8.5e+12", "log10_rate_constant_per_s": {"rev-vdW-DF2": [2.1, 4.0, 5.4], "r²SCAN+rVV10": [1.3, 3.4, 4.8], "optB88-vdW": [1.9, 3.9, 5.2], "RPBE": [2.5, 4.3, 5.6], "range": [1.2, 0.9, 0.8], "range_without_RPBE": [0.8, 0.6, 0.6]}}, "from_the_gas": {"about": "Of an ideal gas that is trapped at every collision, and then either leaves or takes this step, on 15 sites a nm².", "collisions_per_site_and_s_at_10_Pa": [14000.0, 13000.0, 12000.0], "log10_chance_per_collision": {"rev-vdW-DF2": [-1.2, -1.6, -1.9], "r²SCAN+rVV10": [0.0, -0.2, -0.4], "optB88-vdW": [-2.0, -2.3, -2.5], "RPBE": [-9.9, -8.8, -8.1], "range": [9.9, 8.6, 7.7], "range_without_RPBE": [2.0, 2.1, 2.1]}}}, "in_rev-vdW-DF2": {"apart": {"CH3OH*": "O to 1 Ir", "CH2OH*": "C to 1 Ir; O to 1 Ir", "H*": "H to 2 Ir"}, "along_the_path": {"before": {"eV_against_the_top_on_the_structures_mesh": -0.51, "parting_C1–H4_Å": 1.1, "bonded": "O to 1 Ir"}, "top": {"eV_against_the_top_on_the_structures_mesh": 0.0, "parting_C1–H4_Å": 1.38, "bonded": "C to 1 Ir; H to 1 Ir; O to 1 Ir"}, "after": {"eV_against_the_top_on_the_structures_mesh": -0.75, "parting_C1–H4_Å": 2.34, "bonded": "C to 1 Ir; H to 2 Ir; O to 1 Ir"}}, "at_the_top": {"bonds_to_the_slab_Å": {"C1–Ir(s)": [2.33], "H4–Ir(s)": [1.74], "O5–Ir(s)": [2.33]}, "own_bonds_Å": {"C1–H2": 1.09, "C1–H3": 1.1, "C1–H4": 1.38, "C1–O5": 1.43, "O5–H6": 0.99}, "bader_charge_e": 0.08, "bader_charges_e": {"C1": 0.33, "H2": 0.11, "H3": 0.08, "H4": 0.02, "O5": -1.02, "H6": 0.56}, "work_function_eV": {"clean": 5.81, "with_it": 5.13}, "d_band_centre_of_the_bonded_atoms_when_clean_eV": -2.02, "largest_move_of_a_slab_atom_Å": 0.11, "wavenumbers_cm-1": "724i 105 140 177 255 436 560 712 852 943 1078 1169 1304 1382 1712 2959 3042 3346", "structure_Å": "C1 0.00 0.00 2.30; H2 -1.07 0.20 2.42; H3 0.56 0.45 3.13; H4 0.91 0.57 1.44; O5 0.19 -1.41 2.25; H6 1.16 -1.61 2.25; Ir(s) -0.18 0.74 0.09; Ir(s) -0.18 -2.09 0.06"}}, "notes": ["No barrier was sought between the gas and its adsorbed state."], "run_times": ["a search for a fragment's poses with the learned potential PET-MAD (86 atoms): 220 s on 16 vCPUs (AMD EPYC).", "a search for a step's saddles with the learned potential PET-MAD (86 atoms): 1,266 s on 16 vCPUs (AMD EPYC).", "rev-vdW-DF2 search for a saddle and its ends in our DFT code, with the learned potential PET-MAD choosing the steps (86 atoms): 845 s on 16 vCPUs (AMD EPYC).", "rev-vdW-DF2 relaxation of a slab in our DFT code (80 atoms): 58 s on 16 vCPUs (Intel Xeon).", "rev-vdW-DF2 single point on a slab in our DFT code, with a search for lower electronic states, 3 runs (80 to 86 atoms): 29 to 846 s each on 16 vCPUs (AMD EPYC, Intel Xeon).", "r²SCAN+rVV10 single point on a slab in our DFT code, with a search for lower electronic states, 2 runs (80 to 86 atoms): 193 to 616 s each on 16 vCPUs (AMD EPYC, Intel Xeon).", "optB88-vdW single point on a slab in our DFT code, with a search for lower electronic states, 2 runs (80 to 86 atoms): 49 to 93 s each on 16 vCPUs (AMD EPYC, Intel Xeon).", "RPBE single point on a slab in our DFT code, with a search for lower electronic states, 2 runs (80 to 86 atoms): 56 to 120 s each on 16 vCPUs (AMD EPYC, Intel Xeon).", "searches for saddles and their ends with a learned potential, and not DFT (86 atoms): 16 s on one shared H100.", "rev-vdW-DF2 force constants of an adsorbate by finite differences in our DFT code (86 atoms): 1,025 s on 16 vCPUs (AMD EPYC)."]}